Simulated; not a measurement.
{"formula": "ZnCr2S4", "space_group": "Fd-3m", "property": "effective masses", "method": {"name": "r²SCAN without spin–orbit coupling or phonons, as the bare bands' conductivity masses, averaged over each edge's carriers at 300 K", "program": "The DFT code and BoltzTraP2 26.3.1", "known_error": "We have no test on magnets, whose masses depend strongly on the functional."}, "notes": ["The distance to the next band is the least at one k-point, among the states within 0.1 eV of the edge.", "A density-of-states mass is that of one band with both spins which would hold as many carriers.", "The moments are held in their order, which a real crystal may have lost at 300 K. Another order, even of nearly the same energy, can halve or double a heavy mass.", "Coordinates of k are in the reciprocal axes of the conventional cell.", "The remaining notes are on the crystal's structure and ground state.", "r²SCAN can choose the wrong magnetic order, or give one to a crystal that really has none."], "caution": "Some of these results are doubtful; see the notes after them.", "structure": {"origin_choice": 2, "cell": {"a": 10.002}, "sites": [["Zn", "8a", 0.125, 0.125, 0.125], ["Cr", "16d", 0.5, 0.5, 0.5], ["S", "32e", 0.2596, 0.2596, 0.2596]], "relaxed_in": "r²SCAN", "starting_structure": "a measured one from the Crystallography Open Database"}, "values": {"electron_mass_mₑ": 0.34, "electron_density_of_states_mass_mₑ": 0.21, "effective_density_of_conduction_states_at_300_K_per_cm3": 2.4e+18, "conduction_bottom_at": "Γ", "distance_to_the_next_conduction_band_of_its_spin_eV": 0.63, "distance_to_the_conduction_bottom_of_the_other_spin_eV": 0.61, "hole_mass_mₑ": 3.0, "hole_density_of_states_mass_mₑ": 9.7, "effective_density_of_valence_states_at_300_K_per_cm3": 7.6e+20, "valence_top_at": "near k = (0.42, 0.42, 0)", "distance_to_the_next_valence_band_of_its_spin_eV": 0.0, "distance_to_the_valence_top_of_the_other_spin_eV": 0.14}, "ground_state": {"method": "r²SCAN", "program": "dft", "energy_above_hull_meV_per_atom": 0, "magnetic_order": "ferromagnetic"}, "notes_on_the_results": {"notes": ["HSE06 puts the valence top at Γ, so the holes' masses may differ from these.", "The gap of these bands, 0.93 eV, is well under HSE06's, 1.68, but HSE06 can overstate the gaps of such compounds, so either may be the nearer.", "The remaining notes are on the crystal's structure and ground state.", "Without a U, the gap in r²SCAN of a compound with moments on an open d shell can be several times too narrow."]}, "run_times": {"this_property": ["r²SCAN single point with band energies, 5 runs (14 atoms, 6×6×6 k-mesh, spin-polarised): from 7 s (bands at 16 k-points) to 70 s (bands at 243 k-points) on 16 vCPUs, summing to 3.5 min.", "r²SCAN single point with band energies, 2 runs (14 atoms, 6×6×6 k-mesh, spin-polarised): 34 s (bands at 1 k-point) and 47 s (bands at 14 k-points) on 4 vCPUs (Intel Xeon).", "BoltzTraP2, band interpolation and Boltzmann transport (14 atoms, 10 bands, 329 irreducible k-points): 8 s on 4 vCPUs (AMD EPYC).", "Together these used 62 vCPU-minutes."]}}